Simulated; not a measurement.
{"material": "amorphous Si₅₀Ti₂₅La₁₆Sr₉ oxide", "nominal_atomic_percent": {"La": 5.65, "O": 64.66, "Si": 17.67, "Sr": 3.18, "Ti": 8.83}, "how_its_cells_were_made": "The learned potential PET-MAD-S 1.6 cooled 6 melts of about 102 atoms (starting temperature 3800 to 4200 K) at 84 to 93 K/ps, with its pressure corrected to DFT's, to 45% of their starting temperature, and then to 300 K in a few ps. VASP, in r²SCAN+rVV10 without spin, then relaxed each glass's atoms and volume at 0 K. Springs kept the hot anions from pairing. So fast a quench leaves more disorder than a real glass has, and the composition may really crystallise or unmix.", "cell": "Number 3 of 6. One cell's values scatter about the glass's.", "atoms_in_the_cell": {"La": 6, "O": 66, "Si": 18, "Sr": 3, "Ti": 9}, "structure": {"method": "A learned potential's quench, last relaxed in r²SCAN+rVV10 by our DFT code.", "cubic_cell_side_angstrom": 11.214, "positions_angstrom": {"La": [[0.61, 3.15, 2.98], [9.13, 8.9, 6.19], [4.75, 2.85, 8.36], [1.25, 4.86, 10.31], [6.77, 6.42, 7.35], [0.99, 7.2, 4.6]], "O": [[8.6, 4.8, 7.86], [9.2, 2.51, 6.12], [2.97, 6.82, 3.68], [0.1, 4.93, 1.23], [6.51, 8.5, 6.42], [7.46, 9.52, 4.23], [1.4, 2.31, 5.73], [11.04, 5.44, 7.12], [3.08, 9.92, 2.22], [0.64, 2.12, 10.58], [6.73, 9.07, 0.44], [0.93, 4.72, 4.77], [5.26, 5.73, 3.0], [5.22, 8.21, 4.0], [1.64, 9.42, 8.3], [0.13, 8.1, 6.71], [0.73, 7.37, 2.21], [4.24, 0.71, 0.85], [5.01, 2.07, 3.25], [6.17, 4.67, 9.86], [2.04, 10.9, 6.2], [1.36, 6.99, 9.1], [4.04, 1.07, 9.52], [9.3, 0.09, 5.02], [0.05, 9.69, 0.64], [7.22, 0.35, 9.91], [7.57, 0.98, 3.07], [5.2, 10.51, 5.12], [2.46, 0.73, 3.91], [10.1, 5.72, 3.32], [2.51, 7.34, 6.7], [8.15, 10.87, 7.5], [4.67, 6.23, 5.6], [5.45, 3.26, 0.69], [4.36, 9.73, 10.57], [9.78, 0.67, 11.06], [4.43, 6.25, 8.14], [10.23, 5.56, 9.76], [6.48, 9.35, 8.96], [9.0, 7.24, 8.17], [3.22, 6.29, 11.14], [2.79, 4.68, 6.8], [2.62, 3.17, 1.69], [9.44, 10.47, 2.47], [8.51, 6.55, 5.5], [5.68, 7.3, 10.13], [3.5, 4.22, 9.61], [6.5, 1.66, 5.59], [0.84, 3.38, 8.3], [7.99, 3.0, 11.04], [1.3, 0.82, 8.43], [7.67, 6.67, 3.03], [5.64, 0.25, 7.59], [10.06, 1.82, 3.19], [10.77, 10.76, 7.06], [7.11, 5.21, 1.03], [1.07, 0.66, 1.89], [6.24, 4.15, 6.75], [3.94, 1.47, 6.06], [9.73, 7.4, 1.3], [7.22, 4.02, 3.42], [2.09, 10.91, 10.79], [7.39, 2.31, 8.42], [0.73, 9.76, 3.43], [10.0, 1.69, 8.62], [9.86, 8.12, 3.97]], "Si": [[1.33, 7.89, 7.8], [5.34, 0.6, 6.04], [9.86, 5.81, 8.22], [0.37, 2.01, 8.99], [6.72, 3.97, 0.0], [10.77, 6.28, 1.89], [3.56, 6.1, 6.8], [6.15, 9.13, 5.0], [9.14, 0.53, 3.43], [8.96, 6.74, 3.99], [3.67, 0.05, 10.66], [2.42, 1.09, 5.49], [1.12, 10.73, 7.51], [4.5, 6.75, 4.02], [1.91, 10.77, 2.87], [6.86, 10.86, 8.5], [6.8, 5.38, 2.63], [5.79, 8.9, 10.39]], "Sr": [[8.27, 7.13, 10.74], [2.23, 8.46, 0.36], [5.74, 10.28, 2.25]], "Ti": [[10.56, 9.08, 2.23], [9.42, 0.83, 6.71], [4.16, 2.38, 1.61], [0.43, 0.31, 0.25], [1.04, 4.13, 6.46], [4.43, 5.77, 10.02], [8.6, 1.55, 10.05], [6.64, 2.33, 3.84], [7.82, 3.36, 7.09]]}}, "density": {"method": "The volume that VASP's r²SCAN+rVV10 gave after the learned potential's quench.", "known_error": "It was 4% from the measured density (root mean square) in 45 oxide glasses and dense films.", "g_per_cm3": 3.64}, "thermal_conductivity": {"method": "Calculated by the harmonic theory of Allen and Feldman, in r²SCAN+rVV10 without spin, by our plane-wave PAW DFT code. That relaxed the cell's atoms again at its volume, to 0.003 eV/Å, and found its force constants by perturbation theory, at 500 eV and Γ. They were interpolated to 4×4×4 wavevectors, with the long-ranged forces of the Born charges. A mode's diffusivity sums its couplings to the others by the heat flux, and we gave that sum's delta function a Gaussian's standard deviation of 1.2 meV, which is four spacings of the lower half of the modes. The modes have Bose–Einstein statistics, and the structure is frozen at every temperature. Anharmonicity, the long free paths of sound waves, any electrons' heat and a film's interfaces are left out.", "known_error": "It usually reads low, and it failed its check on films. For about 55 bulk oxide glasses at room temperature, it gave a median 0.8 of the measured value, and 0.65 to 1.1 for eight in ten. About a quarter of those were measured as diffusivities, which we multiplied by our own heat capacities. For 19 oxide and nitride films the median was 0.8 too, but that range was 0.5 to 1.6, and it predicted the changes between one laboratory's films no better than assuming none. In–Zn and In–Ga–Zn oxides read 0.45 to 0.75, and no oxide of Hf or Zr could be checked. Other temperatures are nearly unchecked, and the cold values can be much lower still, as Si₃N₄'s was at 100 K.", "at_300_k_w_per_m_k": 0.74, "along_x_y_and_z_at_300_k_w_per_m_k": [0.805, 0.761, 0.654], "by_temperature_w_per_m_k": {"100 K": 0.394, "150 K": 0.531, "200 K": 0.624, "250 K": 0.69, "300 K": 0.74, "400 K": 0.808, "500 K": 0.85, "600 K": 0.877}}, "dielectric_response": {"method": "Perturbation theory in r²SCAN+rVV10 by our DFT code, on a shifted 2×2×2 mesh, with the ions' part from the harmonic modes at Γ. One soft mode can dominate that part in a cell.", "known_error": "These weren't themselves checked against measurements. In 356 oxide cells both constants were a median 2% above those of a method in VASP, whose static constant erred by about 25% against measured oxides. That one was 1.6 to 1.8 times too high for five of nine films with much La or Zr, and only 0.4 to 0.6 of the four highest measured constants, those of Nb₂O₅, SrTa₂O₆, LaLuO₃ and a bismuth borate.", "electronic_dielectric_constant": 3.22, "static_dielectric_constant": 11.4, "mean_born_charges_e": {"La": 4.07, "O": -2.0, "Si": 3.46, "Sr": 2.61, "Ti": 4.2}}, "run_times": ["r²SCAN+rVV10 relaxation, perturbation theory with a field and Allen–Feldman sums in our DFT code (102 atoms): 494 s on 16 vCPUs (AMD EPYC)."]}